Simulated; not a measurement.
{"formula": "La2NiPtN", "space_group": "P4/mmm", "property": "electric field gradients and quadrupole couplings", "method": {"name": "r²SCAN", "program": "our DFT code", "known_error": "In our tests on 74 crystals, none a known magnet or with a U, 83 quadrupole couplings lay typically 10% from the measured ones, but small ones can be far off, and in four salts with nearly degenerate d orbitals Fe's Mössbauer splittings were mostly 1.6 to 3 times too large."}, "notes": ["The gradients are for atoms at rest. Vzz is the tensor's principal value of largest size. A coupling is the size of eQVzz/h, for the isotope's tabulated quadrupole moment Q (Stone, IAEA, INDC(NDS)-0833, 2021).", "Spin–orbit coupling is left out, which can move the gradients at and beside Pt. In our tests it moved some heavy elements' by next to nothing, and Bi's in Bi₂Se₃ by over half.", "The gradient at Ni is less sure than the known error says. In our repeats of gradients over 0.3 × 10²¹ V/m² that passed our other checks, our DFT code's and VASP's sizes differed by over a quarter at 17 of 48 sites of Ni and 12 of 44 of Ir, against 4% of all others.", "The gradients are those of the magnetic state, whose order, uneven filling of the orbitals or slight distortion can give a site a gradient or an asymmetry that the structure's symmetry forbids. Where it makes a site's atoms differ, the largest is given. An NQR line leaves out the hyperfine field of that order, which would split it."], "caution": "Some of these results are doubtful; see the notes after them.", "structure": {"cell": {"a": 5.183, "c": 3.667}, "sites": [["La", "2e", 0, 0.5, 0.5], ["Ni", "1a", 0, 0, 0], ["Pt", "1c", 0.5, 0.5, 0], ["N", "1b", 0, 0, 0.5]], "relaxed_in": "r²SCAN", "starting_structure": "a calculated one from the Alexandria database"}, "values": {"sites": {"La": {"Vzz_1e21_V_per_m2": -25.5, "asymmetry": 0.13, "isotope": "139La", "quadrupole_coupling_size_MHz": 127, "highest_NQR_line_MHz": 27.1}, "Ni": {"Vzz_1e21_V_per_m2": -5.02, "asymmetry": 0.0, "isotope": "61Ni", "quadrupole_coupling_size_MHz": 19.7, "highest_NQR_line_MHz": 9.83}, "Pt": {"Vzz_1e21_V_per_m2": null}, "N": {"Vzz_1e21_V_per_m2": 1.75, "asymmetry": 0.0, "Vzz_axis": "along c (towards a neighbouring Ni)", "isotope": "14N", "quadrupole_coupling_size_MHz": 0.866, "highest_NQR_line_MHz": 0.649}}}, "ground_state": {"method": "r²SCAN", "program": "our DFT code", "energy_above_hull_meV_per_atom": 112, "magnetic_order": "ferromagnetic", "kind_of_order_is_decided_in_this_method": false}, "notes_on_the_results": {"notes": ["In 10²¹ V/m², Vzz comes out as +2.34 (asymmetry 0.00) at Pt. That isn't given as a value, since it's what is left of large parts that cancel, on which our codes have disagreed.", "By Löwdin's projections, N's p orbital along the axis of Vzz holds 1.40 electrons, and the two across it 1.44 each on average. These counts move charge from anions to cations, so they compare only between sites with like neighbours, and to about 0.03 electron. In our tests an imbalance of under 0.2 electron followed the gradient poorly.", "At La and Ni, a coarser mesh of k-points may change the gradient by up to a quarter, or by 0.04 × 10²¹ V/m² where it is small.", "The remaining notes are on the crystal's structure and ground state.", "The magnetic order is undecided, since the lowest states are too close to rank with confidence. DFT often gives a metal weak moments that the real one lacks, so this one's may not be real."]}, "run_times": {"this_property": ["Our DFT code, r²SCAN single point with electric field gradients (5 atoms, 3,872 k-points, spin-polarised): 43 s on 16 vCPUs (Intel Xeon).", "Our DFT code, r²SCAN single point with electric field gradients (5 atoms, 1,728 k-points, spin-polarised): 1.9 min on 4 vCPUs (Intel Xeon).", "Our DFT code, r²SCAN single point (5 atoms, 896 k-points, spin-polarised): 74 s on 4 vCPUs (Intel Xeon).", "Together these used 24 vCPU-minutes."]}}